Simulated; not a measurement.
{"property": "hyperfine couplings of a paramagnetic defect, as ESR and ENDOR would see them", "host": "zinc-blende InP", "formula": "InP", "defect": "an interstitial P", "symbol": "P_i", "charge": 0, "spin_S": "1/2", "method": "Every coupling is calculated by DFT, and not measured, in the plane-wave PAW program VASP 6.6.1 (a patched build), with the tensors as in Szász, Hornos, Marsman and Gali (Phys. Rev. B 88, 075202). Each is under its method's name: the screened hybrid HSE06; DD-PBE0, an unscreened hybrid with a share of 1/ε∞ = 0.103 of exact exchange (with ε∞ from r²SCAN in our DFT code); the meta-GGA r²SCAN; or the GGA PBEsol. With less exact exchange a trapped carrier tends to spread further. The cell has 216 sites, on r²SCAN's lattice from our DFT code, with one mean-value k-point, a cutoff of 280 eV and the PAW files In and P_GW. The starting structure and the spin came from an earlier search over sites, shapes and spins, in r²SCAN and HSE06 in our DFT code. HSE06 relaxed it at that spin, aiming at forces under 0.05 eV/Å. Each method was then made self-consistent at that one structure and spin, from HSE06's orbitals. To show the one k-point's error, which is probably smaller in the hybrids, PBEsol was also run on a 2×2×2 Monkhorst–Pack mesh. It leaves out the frozen core's polarisation at In and P. No quadrupole coupling is given for In, as the field gradient there depends too much on the PAW file or on spin–orbit coupling. The calculation is scalar-relativistic, with no spin–orbit coupling, and so has no g shift and no orbital term. It has no vibrations either. Nuclear spins, moments and abundances are from EasySpin's table, after Stone (IAEA INDC(NDS)-0658 and 0650).", "lab_check": "For nuclei other than transition-metal guests' own, the method passed its check against 73 measured couplings of 45 centres: HSE06's median error in a coupling's size was 7%, with 65 within 30%. DD-PBE0's was 7%, r²SCAN's 10% and PBEsol's 19%. HSE06's median error in 16 measured quadrupole couplings' sizes was 8%, and 58 of 71 centres had the point group of their source's model. Signs weren't checked, and many of the measured values were read from abstracts or from others' tables. Another 8 measured centres have no finished calculation.", "known_error": "In tests in HSE06 on a few centres, the largest coupling of the atom with the most spin changed by up to 7% in a cell twice as large (5 centres, in SiC, AlN, Si₃N₄ and HfO₂), by up to 3% with a higher cutoff and finer grids (9 centres), and by under 1% when relaxed further (10). In the first two of those tests, weaker couplings changed by up to 11% and 6%. All of those were at the Γ point. For five more centres in smaller cells of InGaZnO₄, In₂O₃ and ZnO, three of them at a mean-value point, the higher cutoff and finer grids changed none by over 4%. In narrower gaps the spin reaches further, and the errors are larger: for Se⁺ in Si, in PBEsol, 512 sites on a mesh changed the nearest Si's coupling by about 20%, and a weaker one by over a factor of two. Each PAW file was tested on a few small radicals or free ions, against all-electron X2C in PySCF in the same functional, with the coupling's operator by our own code. Each isotope below has VASP's error in a for the worst test with s-like spin, and for the worst with pure p or d spin, whose a comes from polarisation alone, where there was such a test. Those errors are percentages of the all-electron HSE06 value, and a positive one lies on the side away from zero. With p or d spin, much of r²SCAN's and PBEsol's difference from HSE06 in a is this error in the core's treatment, so b and the atoms' spins compare the functionals more fairly. The field gradients weren't tested in that way. Quadrupole couplings of B, Zn, Ga, Ge and In may be somewhat off. Searching 47 defects again, with three times the random moves, found a state that was over 0.1 eV lower at 5 of their 154 stable charges (3%), all in oxides.", "definitions": "Couplings are for H = S·A·I, with the state's whole spin S, and include the sign of the isotope's magnetic moment. The isotropic part a is the contact term. The axial part b is half of the dipolar principal value of largest size, so an axial tensor has a + 2b along its axis and a − b across it. At g = 2, 28.0 MHz splits a line by 1 mT. Vzz is the electric field gradient's principal value of largest size, and η is |Vxx − Vyy|/|Vzz|. In the methods other than HSE06, b and Vzz are from the principal values whose axes lie nearest to HSE06's. An atom's spin is the net spin, in electrons, of all the space that is nearer to it than to any other atom, so a vacancy's is shared among its neighbours. The parts by angular momentum are those within its PAW sphere, which misses much of a diffuse orbital and can take in some of a neighbour's. Places are in Å from the defect's middle. They and the axes are in the Cartesian frame of the primitive cell below. A small v is a vacancy.", "structure_in_HSE06": {"in_words": "One P lies between the sites, with 1 P at 2.13 Å and 3 In at 2.45 to 2.94 Å. Of the host's other atoms, these have drawn apart: P–In from 2.56 to 3.93 Å.", "atoms_as_element_x_y_z_spin": ["P 0.00 0.00 0.00 0.56", "P -1.51 -0.05 1.50 0.19", "In 0.78 2.20 -0.77 0.01", "In 0.56 -1.25 2.60 0.01", "In -2.60 -1.25 -0.55 0.01", "P 2.16 0.50 -2.16 0.01", "P -0.97 -2.56 -2.02 0.02", "P 2.03 -2.56 0.97 0.02"]}, "spin_on_all_atoms_by_element": {"HSE06": {"In": 0.09, "P": 0.91}, "DD-PBE0": {"In": 0.11, "P": 0.89}, "r²SCAN": {"In": 0.09, "P": 0.92}, "PBEsol": {"In": 0.13, "P": 0.87}, "PBEsol on the mesh": {"In": 0.13, "P": 0.87}}, "isotopes": {"³¹P": {"I": "1/2", "γ/2π_MHz/T": 17.251, "natural_abundance_percent": 100.0, "tests_on_radicals": {"with s-like spin": {"all_electron_a_in_HSE06_MHz": 1159, "VASP's_error_percent": {"HSE06": 2, "r²SCAN": -4, "PBEsol": 3}}, "with pure p spin": {"all_electron_a_in_HSE06_MHz": 131, "VASP's_error_percent": {"HSE06": 14, "r²SCAN": -21, "PBEsol": 31}}, "VASP's_error_in_b_in_HSE06_percent": -1}}, "¹¹⁵In": {"I": "9/2", "γ/2π_MHz/T": 9.386, "Q_barn": 0.77, "natural_abundance_percent": 95.71, "tests_on_radicals": {"with s-like spin": {"all_electron_a_in_HSE06_MHz": 3007, "VASP's_error_percent": {"HSE06": -1, "r²SCAN": 1, "PBEsol": 4}}, "with pure p spin": {"all_electron_a_in_HSE06_MHz": -489, "VASP's_error_percent": {"HSE06": 8, "r²SCAN": 53, "PBEsol": 2}}, "VASP's_error_in_b_in_HSE06_percent": 2}}}, "about_the_shells": "No symmetry was imposed on the runs. The approximate point group has those of the crystal's operations that keep the nearby atoms within 0.07 Å (0.2 Å in a flexible network, if its bonds match), and the main spins and their couplings within 15%, in HSE06 or on a mesh if one was run. Spins and tensors are averaged over it, since the supercell and its k-point often have less symmetry than the defect. Where they split like nuclei by more than that, the group found is too low. A shell is the nuclei of one element that lie about as far from the defect's middle and whose principal values match within about 5% of the largest, by symmetry or by chance. Its values are their mean, and its place, neighbours and axis are those of one of them. Only the defect's own atoms, those with the most spin and the most strongly coupled are given, and none that lies nearly as close to the defect's image in the next cell. The values are for one frozen structure, whose spin can be gathered on fewer atoms than ESR finds. A real centre that hops or tunnels between like distortions shows their average, and one on another of the host's sites may differ.", "approximate_point_group": "Cs", "shells": [{"nucleus": "³¹P", "count": 1, "role": "the defect's own and the one with the most spin in HSE06", "place_Å": "0.00 0.00 0.00", "neighbours": "1 P at 2.13 Å and 3 In at 2.45 to 2.94 Å", "spin_on_each_atom": {"HSE06": 0.559, "DD-PBE0": 0.532, "r²SCAN": 0.548, "PBEsol": 0.492, "PBEsol on the mesh": 0.491}, "spin_in_its_sphere_in_HSE06": {"s": 0.007, "p": 0.287, "d": 0.002}, "isotropic_a_MHz": {"r²SCAN": 107}, "axial_b_MHz": {"HSE06": 191, "DD-PBE0": 182, "r²SCAN": 187, "PBEsol": 166, "PBEsol on the mesh": 167}, "principal_values_in_HSE06_MHz": [425, -151, -145], "axis_of_b_in_HSE06": "0.71 0.00 0.71"}, {"nucleus": "³¹P", "count": 1, "place_Å": "-1.51 -0.05 1.50", "from_the_nearest_atom_with_the_most_spin_Å": 2.13, "neighbours": "1 P at 2.13 Å and 3 In at 2.52 to 2.62 Å", "spin_on_each_atom": {"HSE06": 0.195, "DD-PBE0": 0.194, "r²SCAN": 0.196, "PBEsol": 0.189, "PBEsol on the mesh": 0.19}, "spin_in_its_sphere_in_HSE06": {"s": 0.002, "p": 0.098, "d": 0.003}, "isotropic_a_MHz": {"r²SCAN": 41.7}, "axial_b_MHz": {"HSE06": 71.6, "DD-PBE0": 70.3, "r²SCAN": 69.7, "PBEsol": 66.8, "PBEsol on the mesh": 67.2}, "principal_values_in_HSE06_MHz": [152, -69.2, -57.3], "axis_of_b_in_HSE06": "0.71 0.00 0.71"}, {"nucleus": "¹¹⁵In", "count": 1, "place_Å": "0.78 2.20 -0.77", "from_the_nearest_atom_with_the_most_spin_Å": 2.45, "neighbours": "4 P at 2.45 to 2.60 Å", "spin_on_each_atom": {"HSE06": 0.008, "DD-PBE0": 0.009, "r²SCAN": 0.005, "PBEsol": 0.011, "PBEsol on the mesh": 0.011}, "spin_in_its_sphere_in_HSE06": {"s": -0.004, "p": -0.009, "d": 0.013}, "isotropic_a_MHz": {"HSE06": -90.7, "DD-PBE0": -81.9, "r²SCAN": -83.7, "PBEsol": -76.1, "PBEsol on the mesh": -76.1}, "axial_b_MHz": {"HSE06": -4.66, "DD-PBE0": -4.14, "r²SCAN": -5.44, "PBEsol": -3.65, "PBEsol on the mesh": -3.65}, "principal_values_in_HSE06_MHz": [-100, -87.6, -84.6], "axis_of_b_in_HSE06": "-0.59 -0.55 0.59"}, {"nucleus": "³¹P", "count": 2, "place_Å": "-0.97 -2.56 -2.02", "from_the_nearest_atom_with_the_most_spin_Å": 3.4, "neighbours": "4 In at 2.55 to 2.58 Å", "spin_on_each_atom": {"HSE06": 0.021, "DD-PBE0": 0.022, "r²SCAN": 0.022, "PBEsol": 0.024, "PBEsol on the mesh": 0.024}, "spin_in_its_sphere_in_HSE06": {"s": 0.004, "p": 0.009}, "isotropic_a_MHz": {"HSE06": 80.8, "DD-PBE0": 82.4, "r²SCAN": 86.1, "PBEsol": 89.9, "PBEsol on the mesh": 91.1}, "axial_b_MHz": {"HSE06": 6.66, "DD-PBE0": 6.75, "r²SCAN": 7.0, "PBEsol": 6.88, "PBEsol on the mesh": 6.93}, "principal_values_in_HSE06_MHz": [94.2, 74.2, 74.1], "axis_of_b_in_HSE06": "-0.21 0.92 0.33"}, {"nucleus": "³¹P", "count": 2, "place_Å": "-0.98 -2.66 4.02", "from_the_nearest_atom_with_the_most_spin_Å": 4.93, "neighbours": "4 In at 2.53 to 2.56 Å", "spin_on_each_atom": {"HSE06": 0.027, "DD-PBE0": 0.029, "r²SCAN": 0.03, "PBEsol": 0.031, "PBEsol on the mesh": 0.031}, "spin_in_its_sphere_in_HSE06": {"s": 0.003, "p": 0.014}, "isotropic_a_MHz": {"HSE06": 64.8, "DD-PBE0": 64.8, "r²SCAN": 70.4, "PBEsol": 70.4, "PBEsol on the mesh": 69.5}, "axial_b_MHz": {"HSE06": 9.21, "DD-PBE0": 9.64, "r²SCAN": 9.58, "PBEsol": 10.1, "PBEsol on the mesh": 10.1}, "principal_values_in_HSE06_MHz": [83.2, 55.7, 55.4], "axis_of_b_in_HSE06": "0.45 0.70 -0.55"}, {"nucleus": "¹¹⁵In", "count": 2, "place_Å": "0.56 -1.25 2.60", "from_the_nearest_atom_with_the_most_spin_Å": 2.93, "neighbours": "5 P at 2.53 to 2.93 Å", "spin_on_each_atom": {"HSE06": 0.014, "DD-PBE0": 0.016, "r²SCAN": 0.012, "PBEsol": 0.02, "PBEsol on the mesh": 0.02}, "spin_in_its_sphere_in_HSE06": {"s": -0.002, "p": -0.009, "d": 0.021}, "isotropic_a_MHz": {"HSE06": -37.3, "DD-PBE0": -15.7, "r²SCAN": -25.2, "PBEsol": 10.5, "PBEsol on the mesh": 9.04}, "axial_b_MHz": {"HSE06": -5.96, "DD-PBE0": -4.92, "r²SCAN": -5.98, "PBEsol": -3.76, "PBEsol on the mesh": -3.8}, "principal_values_in_HSE06_MHz": [-49.2, -36.8, -26.0]}, {"nucleus": "¹¹⁵In", "count": 1, "place_Å": "-2.54 2.00 2.54", "from_the_nearest_atom_with_the_most_spin_Å": 4.12, "neighbours": "4 P at 2.52 to 2.57 Å", "spin_on_each_atom": {"HSE06": 0.006, "DD-PBE0": 0.006, "r²SCAN": 0.005, "PBEsol": 0.007, "PBEsol on the mesh": 0.007}, "spin_in_its_sphere_in_HSE06": {"s": -0.002, "p": -0.002, "d": 0.005}, "isotropic_a_MHz": {"HSE06": -38.2, "DD-PBE0": -37.8, "r²SCAN": -42.9, "PBEsol": -39.0, "PBEsol on the mesh": -39.6}, "axial_b_MHz": {"HSE06": -1.67, "DD-PBE0": -1.63, "r²SCAN": -2.1, "PBEsol": -1.63, "PBEsol on the mesh": -1.65}, "principal_values_in_HSE06_MHz": [-41.5, -37.7, -35.3], "axis_of_b_in_HSE06": "-0.62 0.49 0.62"}, {"nucleus": "³¹P", "count": 2, "place_Å": "-0.95 3.48 -2.07", "from_the_nearest_atom_with_the_most_spin_Å": 4.16, "neighbours": "4 In at 2.52 to 2.56 Å", "spin_on_each_atom": {"HSE06": 0.011, "DD-PBE0": 0.011, "r²SCAN": 0.012, "PBEsol": 0.012, "PBEsol on the mesh": 0.012}, "spin_in_its_sphere_in_HSE06": {"s": 0.001, "p": 0.005}, "isotropic_a_MHz": {"HSE06": 26.7, "DD-PBE0": 27.2, "r²SCAN": 29.7, "PBEsol": 30.7, "PBEsol on the mesh": 30.6}, "axial_b_MHz": {"HSE06": 3.75, "DD-PBE0": 3.87, "r²SCAN": 4.07, "PBEsol": 3.96, "PBEsol on the mesh": 3.95}, "principal_values_in_HSE06_MHz": [34.2, 23.0, 22.9], "axis_of_b_in_HSE06": "-0.42 0.80 -0.44"}], "agreement_between_methods": {"about": "Each is against HSE06. The overlap is 1 − Σ|s − s′|/Σ(|s| + |s′|) over all atoms, and is 1 where their spins are the same. The counts and the mean are over the shells above that have a principal value of 5 MHz or more in HSE06, and the mean is of the changes' sizes, in the principal value whose axis lies nearest to that of HSE06's largest.", "DD-PBE0": {"overlap_of_the_atoms'_spins": 0.97, "shells_with_the_same_sign_of_a": "8 of 8", "same_strongest_shell": true, "mean_change_in_the_largest_principal_value_percent": 10}, "r²SCAN": {"overlap_of_the_atoms'_spins": 0.98, "shells_with_the_same_sign_of_a": "8 of 8", "same_strongest_shell": true, "mean_change_in_the_largest_principal_value_percent": 13}, "PBEsol": {"overlap_of_the_atoms'_spins": 0.93, "shells_with_the_same_sign_of_a": "7 of 8", "same_strongest_shell": true, "mean_change_in_the_largest_principal_value_percent": 21}}, "host_crystal": {"space_group": "F-43m", "primitive_cell_Å": ["2.9534 -2.9534 0.0000", "-2.9534 0.0000 -2.9533", "2.9534 2.9534 0.0000"], "supercell_matrix": [[-3, -6, -3], [-3, 0, 3], [-3, 0, -3]], "nearest_image_Å": 17.7}, "run_times": ["a rough start in PBEsol or PBEsol+U, an HSE06 relaxation, and the couplings in HSE06 and then in the three other methods, and in PBEsol on a mesh, in VASP (217 atoms): 7,566 s on 32 vCPUs (AMD EPYC)."]}